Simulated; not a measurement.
{"material": "amorphous SiO₂/largely crystalline HfO₂ with an oxide layer of 75% Ge and 25% Nb", "family": "dipole layers between amorphous silica and largely crystalline hafnia", "design": {"dopant": "Nb", "codopant": "Ge", "share": 75}, "added_cations_1e14_per_cm2": {"Ge": 5.44, "Nb": 1.81}, "method": "Learned potentials made this structure. NEP89 quenched the two films, and PET-MAD relaxed them, and then, with every mass set to 25 u, melted the middle of the stack at 5000 K, held it at 3200 K for 4.5 ps, cooled it to 1400 K in 9 ps and then to 100 K, and relaxed it. r²SCAN at 500 eV (PAW, Γ point, dipole correction) then relaxed it for up to 12 steps, towards 0.12 eV/Å. Atoms tagged 0 stayed where the potentials put them, and those tagged 2 moved as one body. The undoped stacks' and crystalline oxides' values were calculated beforehand in the DFT code, with the same PAW files. A threshold shift is the vacuum step of a blank, which is the same stack with a layer of HfO₂, less this stack's.", "check_against_measurements": "This method missed its check: for six elements, differences between mean shifts were 0.32 V off, where 0.25 was allowed and predicting no change gives 0.44. That supports a large change's direction, and not its size. The other quantities are unchecked. No measured shift was compared for Ge. No measured shift was compared for Nb.", "limits": "There is no silicon channel, gate metal or fixed charge, and the layer was put at the interface by hand. The potentials have no explicit long-range electrostatics. PET-MAD's energies favour large dipoles more than r²SCAN's do, so it probably exaggerates differences between layers. The slab's free faces can set its gap. The melt's height is fixed by an assumed volume for each oxide, which the added thickness mostly repeats.", "note": "This is one small glass. Its step scatters from glass to glass by 0.6 to 1.2 V, depending on the layer, so only the mean of many is a prediction. A state's shares are as the DFT code divides it among the atoms, and another division would give other shares.", "zero_of_the_shifts": "The blank only adds HfO₂ to HfO₂, which should shift nothing, yet its vacuum step lies 0.26 ± 0.05 V from that of the stack with no layer, for an unknown cause. So the zero of these shifts is unsure by about that much, and those from the blank were mostly more negative than the measured ones. This layer's mean shift is negative from the blank and positive from the stack with no layer, so the calculation doesn't show which way it moves a threshold.", "threshold_shift_of_all_cells_V": {"mean": -0.084, "standard_error": 0.078, "cells": 128, "mean_from_the_stack_with_no_layer": 0.18}, "r2SCAN": {"vacuum_step_hafnia_less_silica_eV": -0.072, "slab_gap_eV": 3.773, "highest_filled_state_shares": {"Si": 0.0, "O": 0.95, "Hf": 0.05, "Ge": 0.0, "Nb": 0.0}, "lowest_empty_state_shares": {"Si": 0.05, "O": 0.45, "Hf": 0.1, "Ge": 0.09, "Nb": 0.3}, "threshold_shift_V": -1.622, "largest_force_left_eV_per_angstrom": 0.086, "dopants": {"Ge": {"effective_coordination_number": 3.99, "oxygen_bond_angstrom": 1.763, "share_of_its_oxygens_on_Si": 0.39, "share_of_its_oxygens_on_Hf": 0.48}, "Nb": {"effective_coordination_number": 4.2, "oxygen_bond_angstrom": 1.909, "share_of_its_oxygens_on_Si": 0.0, "share_of_its_oxygens_on_Hf": 0.9}}, "Si_O_Si_bridges": 41, "oxygens_on_one_Si": 13, "O_O_bonds": 0}, "structure_from_the_learned_potentials": {"cell_angstrom": [10.5, 10.5, 29.0], "elements": "Si O O O O O Si O O O O O Si Si O Si O O O Si O O O Si O Si Si Si O O Si Si O Si Si Si O O O Si Si O Si O O Si O O O O O Si O Si O O O O Si O Si O Si O O O O O O O O O O O O O O O Hf Hf O O O O O Hf Hf Hf Hf O O O O O O O Hf O Hf Hf O Hf O Hf Hf O O O O O Hf O O O O O O Hf O O O Hf O O Hf Hf O Hf O O Hf O Hf Hf O Hf O O O O O O Hf Hf O Ge Ge Nb O O O O Nb Ge Ge O O O O Ge O O O O O Ge O O O", "tags": "1101111100111111100001001000011101100010000010000010101010100010111001111112221212212121112122112122222122211121121221121211111222122122111222111111111111111111111111111", "positions_angstrom": [[0.855, 1.212, 11.343], [3.471, 4.003, 17.686], [5.498, 1.942, 7.588], [5.302, 8.305, 11.732], [1.19, 2.491, 12.253], [3.396, 7.658, 9.891], [3.294, 5.976, 9.342], [2.2, 0.543, 10.708], [8.62, 5.064, 6.489], [3.021, 6.167, 7.795], [4.432, 10.11, 9.994], [9.147, 6.25, 11.637], [4.838, 8.601, 10.268], [9.35, 5.71, 13.168], [6.531, 5.487, 11.436], [1.472, 9.112, 12.767], [1.134, 8.051, 11.571], [2.45, 4.68, 5.586], [6.457, 4.384, 7.817], [3.416, 8.642, 6.05], [3.221, 0.674, 7.228], [8.264, 5.815, 9.039], [1.993, 8.897, 6.845], [6.089, 3.212, 6.766], [0.864, 8.458, 14.088], [8.752, 9.887, 7.111], [2.376, 6.126, 6.28], [6.188, 8.374, 7.6], [5.011, 3.895, 5.763], [3.976, 2.035, 9.705], [4.958, 5.182, 11.55], [8.222, 3.046, 12.474], [9.232, 0.253, 5.811], [1.65, 7.413, 10.26], [5.276, 2.458, 12.776], [0.744, 7.982, 7.372], [3.233, 3.182, 7.581], [9.786, 8.64, 7.283], [0.872, 7.866, 8.97], [7.53, 5.58, 7.604], [8.826, 3.444, 6.39], [0.48, 1.343, 7.428], [0.002, 1.269, 5.869], [3.533, 9.895, 5.019], [4.518, 5.213, 9.943], [3.462, 3.5, 5.982], [7.404, 2.807, 5.918], [4.726, 8.61, 6.983], [8.807, 0.345, 8.43], [3.287, 2.171, 5.075], [5.534, 5.35, 16.313], [3.953, 1.818, 8.13], [3.529, 1.413, 15.475], [2.821, 0.724, 5.622], [8.636, 3.61, 10.979], [9.991, 2.781, 5.462], [5.401, 2.582, 14.344], [9.069, 2.975, 7.932], [9.917, 8.208, 14.784], [6.768, 6.92, 7.182], [9.789, 1.638, 8.489], [0.836, 6.633, 6.442], [3.765, 0.852, 10.781], [7.237, 9.408, 6.937], [9.156, 1.867, 13.13], [10.398, 1.574, 10.038], [4.43, 1.179, 12.201], [3.229, 7.18, 5.368], [1.272, 0.677, 5.108], [1.897, 5.806, 10.159], [8.363, 4.396, 13.42], [5.997, 8.266, 9.203], [4.244, 0.676, 17.88], [6.957, 7.709, 16.9], [0.063, 1.434, 15.29], [10.006, 5.447, 23.932], [1.949, 5.452, 23.971], [7.517, 3.704, 22.163], [3.534, 5.035, 15.985], [0.801, 0.197, 23.552], [8.011, 10.39, 17.905], [10.044, 3.696, 21.974], [1.95, 8.946, 23.971], [6.097, 6.023, 18.988], [4.751, 5.458, 23.913], [7.556, 1.715, 18.587], [3.382, 8.951, 22.436], [9.692, 3.708, 19.835], [1.052, 3.479, 13.989], [5.818, 8.805, 19.409], [4.752, 1.958, 23.914], [1.752, 5.858, 16.381], [10.043, 7.198, 21.975], [4.792, 7.203, 21.954], [0.559, 9.708, 19.611], [8.698, 8.822, 20.37], [8.634, 5.454, 22.459], [5.801, 7.753, 14.19], [8.634, 1.954, 22.459], [0.802, 7.199, 23.553], [7.519, 7.206, 22.163], [6.042, 0.206, 23.546], [4.751, 8.956, 23.91], [2.128, 7.838, 16.788], [0.803, 3.698, 23.554], [2.263, 0.198, 22.153], [4.791, 3.702, 21.958], [3.502, 1.956, 20.24], [3.572, 7.227, 15.163], [9.363, 5.582, 20.378], [6.044, 3.705, 23.546], [8.945, 1.658, 20.312], [2.817, 3.982, 14.502], [7.191, 5.456, 23.976], [6.275, 1.071, 19.843], [2.266, 3.702, 22.156], [10.006, 8.954, 23.931], [7.642, 8.644, 18.611], [3.491, 8.903, 20.316], [1.953, 1.948, 23.971], [6.79, 2.368, 12.219], [6.044, 7.206, 23.543], [0.697, 4.452, 18.673], [10.446, 7.69, 16.22], [4.506, 7.194, 19.68], [10.386, 5.837, 17.288], [0.871, 2.26, 20.134], [3.383, 1.951, 22.439], [7.194, 1.958, 23.981], [7.515, 0.208, 22.164], [2.613, 3.621, 19.388], [7.191, 8.957, 23.977], [3.382, 5.453, 22.439], [4.579, 0.176, 19.824], [2.263, 7.201, 22.152], [8.633, 8.957, 22.457], [9.185, 7.257, 18.395], [3.091, 9.048, 12.947], [5.353, 9.809, 15.934], [4.79, 0.204, 21.958], [10.011, 1.948, 23.927], [10.042, 0.194, 21.972], [10.34, 7.672, 19.93], [5.547, 1.403, 15.913], [0.357, 5.164, 13.345], [8.996, 0.832, 14.613], [0.191, 2.434, 16.78], [6.77, 4.801, 17.725], [9.07, 9.58, 14.617], [4.041, 6.171, 12.462], [7.533, 1.227, 15.383], [8.432, 5.166, 17.029], [5.388, 7.999, 16.029], [0.053, 0.708, 20.256], [2.799, 0.767, 16.875], [3.351, 5.414, 20.198], [4.006, 7.548, 17.648], [1.68, 1.952, 17.585], [1.231, 7.181, 18.502], [4.348, 7.76, 13.197], [9.488, 2.379, 17.97], [6.28, 2.762, 17.294], [4.583, 3.731, 12.079], [0.173, 3.944, 15.904], [1.975, 9.776, 16.7], [8.095, 5.266, 10.667], [0.589, 10.446, 12.411], [7.702, 3.733, 19.186], [9.077, 6.97, 14.142]]}, "structure_after_r2SCAN": {"cell_angstrom": [10.5, 10.5, 29.0], "elements": "Si O O O O O Si O O O O O Si Si O Si O O O Si O O O Si O Si Si Si O O Si Si O Si Si Si O O O Si Si O Si O O Si O O O O O Si O Si O O O O Si O Si O Si O O O O O O O O O O O O O O O Hf Hf O O O O O Hf Hf Hf Hf O O O O O O O Hf O Hf Hf O Hf O Hf Hf O O O O O Hf O O O O O O Hf O O O Hf O O Hf Hf O Hf O O Hf O Hf Hf O Hf O O O O O O Hf Hf O Ge Ge Nb O O O O Nb Ge Ge O O O O Ge O O O O O Ge O O O", "tags": "1101111100111111100001001000011101100010000010000010101010100010111001111112221212212121112122112122222122211121121221121211111222122122111222111111111111111111111111111", "positions_angstrom": [[0.745, 1.242, 11.374], [3.165, 4.14, 17.771], [5.498, 1.942, 7.588], [5.191, 8.282, 11.768], [0.984, 2.487, 12.35], [3.335, 7.633, 9.903], [3.252, 5.97, 9.346], [2.11, 0.681, 10.696], [8.62, 5.064, 6.489], [3.021, 6.167, 7.795], [4.3, 10.083, 10.043], [9.04, 6.209, 11.62], [4.777, 8.595, 10.296], [9.258, 5.693, 13.152], [6.423, 5.474, 11.494], [1.319, 9.075, 12.751], [1.018, 7.982, 11.568], [2.45, 4.68, 5.586], [6.457, 4.384, 7.817], [3.416, 8.642, 6.05], [3.221, 0.674, 7.228], [8.21, 5.821, 9.058], [1.993, 8.897, 6.845], [6.089, 3.212, 6.766], [0.669, 8.443, 14.063], [8.752, 9.887, 7.111], [2.376, 6.126, 6.28], [6.188, 8.374, 7.6], [5.011, 3.895, 5.763], [4.005, 2.012, 9.702], [4.838, 5.189, 11.571], [8.071, 2.998, 12.413], [9.232, 0.253, 5.811], [1.589, 7.376, 10.267], [5.085, 2.507, 12.808], [0.744, 7.982, 7.372], [3.233, 3.182, 7.581], [9.786, 8.64, 7.283], [0.854, 7.859, 8.964], [7.53, 5.58, 7.604], [8.826, 3.444, 6.39], [0.48, 1.343, 7.428], [0.002, 1.269, 5.869], [3.533, 9.895, 5.019], [4.477, 5.209, 9.938], [3.462, 3.5, 5.982], [7.404, 2.807, 5.918], [4.726, 8.61, 6.983], [8.807, 0.345, 8.43], [3.287, 2.171, 5.075], [5.231, 5.506, 16.358], [3.953, 1.818, 8.13], [3.265, 1.49, 15.454], [2.821, 0.724, 5.622], [8.456, 3.568, 10.913], [9.991, 2.781, 5.462], [5.163, 2.661, 14.37], [9.069, 2.975, 7.932], [9.702, 8.229, 14.735], [6.768, 6.92, 7.182], [9.789, 1.638, 8.489], [0.836, 6.633, 6.442], [3.683, 0.868, 10.797], [7.237, 9.408, 6.937], [8.911, 1.716, 12.972], [10.33, 1.62, 10.042], [4.297, 1.192, 12.235], [3.229, 7.18, 5.368], [1.272, 0.677, 5.108], [1.84, 5.774, 10.128], [8.349, 4.314, 13.385], [5.936, 8.292, 9.206], [3.894, 0.799, 17.898], [6.673, 7.801, 16.956], [-0.313, 1.572, 15.263], [9.607, 5.622, 23.964], [1.55, 5.628, 24.003], [7.118, 3.88, 22.195], [3.237, 5.157, 16.065], [0.402, 0.372, 23.583], [7.534, 10.56, 17.885], [9.644, 3.872, 22.006], [1.551, 9.121, 24.003], [5.746, 6.165, 19.027], [4.352, 5.634, 23.944], [7.184, 1.863, 18.657], [2.982, 9.126, 22.468], [9.336, 3.879, 19.856], [0.855, 3.53, 14.067], [5.463, 8.944, 19.454], [4.353, 2.133, 23.946], [1.462, 5.997, 16.434], [9.644, 7.374, 22.007], [4.393, 7.378, 21.986], [0.177, 9.891, 19.636], [8.329, 8.99, 20.388], [8.235, 5.63, 22.491], [5.611, 7.804, 14.246], [8.234, 2.13, 22.49], [0.402, 7.374, 23.585], [7.12, 7.382, 22.195], [5.643, 0.382, 23.578], [4.352, 9.131, 23.942], [1.821, 7.973, 16.828], [0.404, 3.873, 23.585], [1.864, 0.374, 22.185], [4.392, 3.877, 21.99], [3.117, 2.107, 20.27], [3.332, 7.283, 15.124], [9.025, 5.758, 20.372], [5.644, 3.881, 23.578], [8.572, 1.83, 20.34], [2.597, 4.049, 14.596], [6.792, 5.631, 24.008], [5.884, 1.253, 19.901], [1.866, 3.877, 22.188], [9.607, 9.13, 23.962], [7.277, 8.804, 18.642], [3.117, 9.061, 20.334], [1.554, 2.123, 24.002], [6.584, 2.449, 12.227], [5.644, 7.381, 23.575], [0.367, 4.607, 18.709], [10.157, 7.804, 16.215], [4.148, 7.357, 19.734], [10.076, 5.997, 17.329], [0.501, 2.43, 20.169], [2.984, 2.126, 22.471], [6.795, 2.133, 24.013], [7.116, 0.383, 22.196], [2.258, 3.792, 19.451], [6.792, 9.133, 24.008], [2.982, 5.629, 22.47], [4.197, 0.349, 19.857], [1.864, 7.377, 22.183], [8.234, 9.132, 22.489], [8.862, 7.447, 18.402], [2.935, 9.045, 12.916], [5.023, 9.862, 15.972], [4.391, 0.38, 21.989], [9.612, 2.123, 23.959], [9.642, 0.37, 22.004], [9.966, 7.826, 19.964], [5.283, 1.454, 15.926], [0.286, 5.229, 13.338], [8.71, 0.832, 14.527], [-0.18, 2.539, 16.783], [6.455, 4.949, 17.778], [8.867, 9.593, 14.505], [3.908, 6.188, 12.45], [7.211, 1.189, 15.233], [8.138, 5.287, 17.114], [5.108, 8.051, 16.07], [-0.318, 0.88, 20.3], [2.48, 0.891, 16.85], [2.974, 5.593, 20.243], [3.682, 7.646, 17.655], [1.336, 2.067, 17.54], [0.896, 7.372, 18.532], [4.175, 7.761, 13.242], [9.125, 2.519, 17.985], [5.999, 2.87, 17.267], [4.377, 3.752, 12.072], [-0.101, 4.054, 15.913], [1.649, 9.906, 16.636], [7.963, 5.241, 10.671], [0.48, 10.406, 12.329], [7.326, 3.885, 19.239], [8.91, 6.941, 14.119]]}, "run_times": ["melt and quench of 2 cells with the learned potential PET-MAD, 64 runs (169 atoms): 3,325 to 6,371 s each on 4 vCPUs (AMD EPYC, Intel Xeon).", "r²SCAN relaxation, 128 runs (169 atoms): 109 to 1,990 s each on 16 vCPUs (AMD EPYC, Intel Xeon).", "HSE06 single point, 4 runs (169 atoms): 419 to 728 s each on 16 vCPUs (AMD EPYC, Intel Xeon)."]}